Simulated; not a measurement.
{"formula": "ZrCo5Si3", "space_group": "P6_3/m", "property": "magnetic ground state among collinear orders", "method": {"name": "r²SCAN", "program": "dft", "known_error": "On metals of V to Ni other than oxides and halides in our tests, it told rightly whether a magnet has a net moment or is an antiferromagnet in 82 of 96, made strong magnets' net moments 14% too large on average, and gave moments to 13 of 22 that have no magnetic order. Its competing phases and elements may have used any of our builds. Put on one zero, their energies agreed within 0.13 meV per atom in nine of ten, but about one magnetic run in fifty ended in another state."}, "notes": ["The moments are spins alone, and a site's is that within a sphere whose radius is about 0.4 of its atom's shortest bond.", "A label such as Co1 counts that element's sites, in the structure's order.", "The polarisation is averaged over about 0.1 eV.", "Moments that are too large can reverse the polarisation's sign, as they do in iron.", "r²SCAN puts the magnetic metals Cr, Fe and Co too low in energy beside many of their compounds, so one that has been made can seem unstable, most of all where that element is among its competing phases.", "In our tests r²SCAN made most magnetic metals' net moments too large, a few by over half. A weak moment can be several times too large, and even a large one may not be real."], "caution": "Some of these results are doubtful; see the notes after them.", "structure": {"cell": {"a": 14.408, "c": 3.609}, "sites": [["Zr", "6h", 0.1001, 0.3938, 0.25], ["Co", "6h", 0.0272, 0.127, 0.25], ["Co", "6h", 0.0498, 0.7798, 0.25], ["Co", "6h", 0.2238, 0.6518, 0.25], ["Co", "6h", 0.4152, 0.1495, 0.25], ["Co", "6h", 0.5341, 0.0741, 0.25], ["Si", "6h", 0.0593, 0.6298, 0.25], ["Si", "6h", 0.2517, 0.1346, 0.25], ["Si", "6h", 0.5553, 0.318, 0.25]], "relaxed_in": "r²SCAN", "starting_structure": "a calculated one from the Materials Project"}, "values": {"magnetic_order": "ferromagnetic", "kind_of_order_is_decided_in_this_method": false, "net_moment_μB_per_formula_unit": 1.71, "magnetisation_T": 0.18, "site_moments_μB": {"Co1": 1.55, "Co2": 0.54, "Co4": -0.03, "Co5": -0.11}, "spin_polarisation_at_fermi_level_percent": 2, "list_of_orders": [{"order": "parallel spins", "energy_meV_per_magnetic_atom": 0}, {"order": "spins opposed in none of the Co1–Co1 pairs at 2.46 Å and 2/3 of the Co2–Co2 pairs at 7.67 Å", "energy_meV_per_magnetic_atom": 1.0}, {"order": "spins opposed in 1/3 of the Co1–Co1 pairs at 2.46 Å and none of the Co2–Co2 pairs at 7.67 Å", "energy_meV_per_magnetic_atom": 27}, {"order": "spins opposed in all of the Co1–Co1 pairs at 2.46 Å and all of the Co2–Co2 pairs at 7.67 Å (0.6 to 1.0 μB on Co)", "energy_meV_per_magnetic_atom": 83}]}, "ground_state": {"method": "r²SCAN", "program": "dft", "energy_above_hull_meV_per_atom": 9}, "notes_on_the_results": {"notes": ["By their coarse meshes of k-points, the list's energies can be several meV off.", "The magnetic order is undecided, since the lowest states are too close to rank with confidence. One of them has opposed spins and no net moment, and the values are for another.", "This is the lowest state found from 54 collinear starts. The list's distances and energies, per magnetic atom, are from rougher runs with fewer k-points, on the structure relaxed from parallel spins. With the full k-points, and relaxed only where that promised a gain, the best other state lies 1.0 meV per magnetic atom higher. The list leaves out further states, from +32 up. The atoms that count as magnetic here are 2/5 of the Co."]}}